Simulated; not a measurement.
{"material": "WC on Si(001)", "family": "metallic compounds on silicon and germanium", "design": {"semiconductor": "Si", "face": "(001)", "contact": "WC"}, "name": "WC on Si(001)", "semiconductor": "Si", "semiconductor_face": "(001)", "contact": "WC", "contact_structure": "WC type", "contact_space_group": "P-6m2", "spin": "none, so any magnetic order is left out", "terminating_element": null, "segregated_element": null, "method": "Periodic cells of alternating semiconductor and contact, each with two interfaces and its own orientation of the contact, which takes the strain. The learned potential PET-MAD chose each cell's endings and arrangement. Our DFT code then relaxed all but the semiconductor's middle in r²SCAN (PAW, 480 eV). A barrier joins r²SCAN's Fermi level to the bulk's HSE06 band edges through the electrostatic potential in that middle, with spin–orbit coupling in the valence edge. It and the interface energy are means of the cell's two interfaces. The interface energy is against the bulk semiconductor and the strained contact, whose strain energy is the learned potential's, at the chemical potentials given, and against the pure element for any added atoms. A relaxation has settled once its forces are under 0.12 eV/Å and the next step promises under 0.03 eV, or once they are under 0.35 eV/Å and two steps have gained under 0.03 eV.", "check_against_measurements": {"summary": "This method failed its comparison with measurements on such contacts. Against published barriers of 12 compound contacts on Si and Ge, half of them sputtered nitrides and most with one reading, it was 0.30 eV off (root mean square). The difference between two contacts was 0.36 eV off, which is worse than the 0.26 eV of predicting none, and had the right sign in only 7 of 18 pairs that differ by 0.2 eV or more. Three of the nitrides, including the worst miss, had an amorphous layer at the interface, which the calculation lacks, but it fails without them too. SiGe and interface energies are unchecked. So these values are this method's, and aren't known to be a real contact's.", "properties": {}}, "notes": ["every interface is clean and at 0 K; the search lets the outer 3 to 4 Å of each crystal mix, which for a reactive metal can take up most or all of the contact, as that may be only 11 Å thick", "the search is short and can miss the lowest arrangement, and the barriers have no image lowering or band bending", "the k-mesh is shifted to leave out the zone's centre, so states at a band's very edge aren't sampled; a negative barrier means that the Fermi level lies in the band, and its size is rough", "VASP supplied the band edges' small steps from the k-mesh to the true extrema, and the spin–orbit shift"], "electron_barrier_eV": 0.47, "hole_barrier_eV": 0.65, "hse06_band_gap_eV": 1.12, "interface_energy_J_per_m2": 2.43, "values_are": "means over the cells", "cells_without_a_result": 0, "barrier_standard_error_eV": 0.1, "barrier_standard_error_is": "from the 0.14 eV by which such a contact's cells usually scatter", "chemical_potentials_against_the_elements_eV": {"Si": 0.0, "W": -0.23, "C": -0.23}, "cells": [{"contact_face": "(10-11)", "contact_strains_percent": [1.4, -0.9], "area_angstrom2": 88.8, "formula": "C56Si103W57", "electron_barrier_eV": 0.39, "hole_barrier_eV": 0.73, "interface_energy_J_per_m2": 2.33, "k_mesh": [4, 2, 1], "largest_force_eV_per_angstrom": 0.048, "relaxation_settled": true, "thickest_mixed_layer_angstrom": 0.9, "contact_atoms": 113, "contact_atoms_over_3.6_angstrom_from_the_semiconductors": 69, "structure_from_the_learned_potential": {"lattice_angstrom": [[7.693, 0.0, 0.0], [0.0, 11.539, 0.0], [0.054, 0.784, 35.538]], "species": ["C", "C", "C", "C", "C", "C", "C", "C", "W", "W", "W", "W", "W", "W", "W", "W", "C", "C", "C", "C", "C", "C", "C", "C", "W", "W", "W", "W", "W", "W", "W", "W", "Si", "Si", "Si", "Si", "Si", "W", "Si", "Si", "Si", "Si", "Si", "Si", "Si", "Si", "Si", "Si", "Si", "Si", "Si", "Si", "Si", "Si", "Si", "Si", "Si", "Si", "Si", "Si", "Si", "Si", "Si", "Si", "Si", "Si", "Si", "Si", "Si", "Si", "Si", "Si", "Si", "Si", "Si", "Si", "Si", "Si", "Si", "Si", "Si", "Si", "Si", "Si", "Si", "Si", "Si", "Si", "Si", "Si", "Si", "Si", "Si", "Si", "Si", "Si", "Si", "Si", "Si", "Si", "Si", "Si", "Si", "Si", "Si", "Si", "Si", "Si", "Si", "Si", "Si", "Si", "Si", "Si", "Si", "Si", "Si", "Si", "Si", "Si", "Si", "Si", "Si", "Si", "Si", "Si", "Si", "Si", "Si", "Si", "Si", "Si", "Si", "Si", "Si", "Si", "C", "C", "C", "C", "C", "C", "C", "C", "W", "W", "W", "W", "W", "W", "W", "W", "C", "C", "C", "C", "C", "C", "C", "C", "W", "W", "W", "W", "W", "W", "W", "W", "C", "C", "C", "C", "C", "C", "C", "C", "W", "W", "W", "W", "W", "W", "W", "W", "C", "C", "C", "C", "C", "C", "C", "C", "W", "W", "W", "W", "W", "W", "W", "W", "C", "C", "C", "C", "C", "C", "C", "C", "W", "W", "W", "W", "W", "W", "W", "W"], "cartesian_positions_angstrom": [[3.496, 2.328, -14.759], [3.497, 5.234, -14.757], [7.341, 6.667, -14.742], [7.344, 0.893, -14.743], [7.34, 9.547, -14.686], [7.347, 3.778, -14.701], [3.504, 10.986, -14.659], [3.512, 8.11, -14.652], [5.153, 3.779, -14.419], [1.295, 2.33, -14.404], [1.293, 5.231, -14.402], [1.31, 8.122, -14.381], [1.307, 10.98, -14.375], [5.143, 0.899, -14.378], [5.146, 6.659, -14.362], [5.146, 9.538, -14.317], [1.812, 3.777, -12.91], [5.672, 11.002, -12.835], [1.818, 6.688, -12.832], [1.804, 0.885, -12.827], [5.653, 5.164, -12.816], [5.661, 2.391, -12.808], [1.861, 9.548, -12.742], [5.687, 8.07, -12.698], [7.309, 6.646, -12.568], [3.461, 5.177, -12.574], [3.481, 2.388, -12.566], [7.31, 0.921, -12.564], [7.356, 9.536, -12.414], [7.354, 3.788, -12.404], [3.515, 8.047, -12.379], [3.494, 11.064, -12.355], [5.111, 3.83, -11.263], [1.276, 7.857, -11.237], [1.241, 11.226, -11.221], [1.94, 3.758, -10.987], [5.782, 11.152, -10.926], [5.827, 7.86, -10.478], [0.028, 2.047, -10.352], [3.839, 6.211, -10.351], [0.035, 5.638, -10.335], [3.801, 9.54, -10.32], [3.85, 1.475, -10.308], [0.052, 9.466, -9.871], [5.794, 5.724, -8.981], [5.785, 1.964, -8.944], [1.973, 5.827, -8.914], [1.949, 1.831, -8.904], [5.7, 9.728, -8.752], [2.048, 9.577, -8.696], [1.962, 3.834, -7.578], [5.743, 3.854, -7.516], [5.761, 7.666, -7.516], [5.754, 0.113, -7.44], [1.906, 11.539, -7.429], [1.924, 7.64, -7.416], [3.829, 0.018, -6.096], [3.835, 3.852, -6.139], [3.857, 7.673, -6.115], [-0.009, -0.004, -6.097], [0.021, 3.852, -6.176], [-0.017, 7.693, -6.122], [3.846, 1.923, -4.76], [3.846, 5.77, -4.76], [3.846, 9.616, -4.76], [0.0, 1.923, -4.76], [0.0, 5.77, -4.76], [0.0, 9.616, -4.76], [5.77, 9.616, -3.4], [5.77, 1.923, -3.4], [5.77, 5.77, -3.4], [1.923, 9.616, -3.4], [1.923, 1.923, -3.4], [1.923, 5.77, -3.4], [5.77, 11.539, -2.04], [5.77, 3.846, -2.04], [5.77, 7.693, -2.04], [1.923, 11.539, -2.04], [1.923, 3.846, -2.04], [1.923, 7.693, -2.04], [0.0, 7.693, -0.68], [0.0, 0.0, -0.68], [0.0, 3.846, -0.68], [3.846, 7.693, -0.68], [3.846, 0.0, -0.68], [3.846, 3.846, -0.68], [0.0, 9.616, 0.68], [0.0, 1.923, 0.68], [0.0, 5.77, 0.68], [3.846, 9.616, 0.68], [3.846, 1.923, 0.68], [3.846, 5.77, 0.68], [1.923, 5.77, 2.04], [1.923, 9.616, 2.04], [1.923, 1.923, 2.04], [5.77, 5.77, 2.04], [5.77, 9.616, 2.04], [5.77, 1.923, 2.04], [1.923, 7.693, 3.4], [1.923, 11.539, 3.4], [1.923, 3.846, 3.4], [5.77, 7.693, 3.4], [5.77, 11.539, 3.4], [5.77, 3.846, 3.4], [3.846, 3.846, 4.76], [3.846, 7.693, 4.76], [3.846, 0.0, 4.76], [0.0, 3.846, 4.76], [0.0, 7.693, 4.76], [0.0, 0.0, 4.76], [3.883, 5.775, 6.121], [3.879, 9.607, 6.096], [3.783, 1.92, 6.152], [7.628, 5.772, 6.153], [7.728, 9.623, 6.096], [7.729, 1.916, 6.121], [1.933, 5.732, 7.396], [5.779, 1.95, 7.397], [1.965, 9.455, 7.434], [5.811, 9.769, 7.43], [1.867, 1.849, 7.627], [5.712, 5.839, 7.63], [1.821, 11.257, 8.851], [1.906, 7.543, 8.842], [5.752, 0.134, 8.843], [5.665, 7.971, 8.854], [5.695, 3.74, 8.853], [1.846, 3.943, 8.858], [7.68, 1.689, 10.125], [3.831, 5.992, 10.125], [3.791, 8.832, 10.13], [7.639, 10.39, 10.129], [7.621, 7.429, 10.139], [3.774, 0.254, 10.14], [7.618, 4.534, 10.154], [3.773, 3.147, 10.153], [0.511, 8.895, 11.366], [4.358, 10.326, 11.368], [0.517, 5.993, 11.399], [4.363, 1.688, 11.399], [0.491, 0.256, 11.447], [4.351, 4.566, 11.45], [4.338, 7.424, 11.449], [0.504, 3.114, 11.453], [5.987, 0.238, 11.614], [2.14, 7.442, 11.613], [5.988, 3.131, 11.631], [2.141, 4.548, 11.63], [2.132, 10.352, 11.632], [5.978, 8.866, 11.631], [2.13, 1.682, 11.72], [5.977, 5.996, 11.719], [2.64, 8.896, 13.245], [6.487, 10.324, 13.246], [6.488, 1.675, 13.26], [2.642, 6.004, 13.259], [6.496, 7.448, 13.27], [2.649, 0.232, 13.272], [2.646, 3.116, 13.28], [6.491, 4.563, 13.279], [4.293, 10.327, 13.561], [0.446, 8.891, 13.56], [0.452, 6.004, 13.578], [4.298, 1.674, 13.58], [0.437, 0.229, 13.588], [4.284, 7.448, 13.588], [4.285, 4.558, 13.594], [0.438, 3.118, 13.595], [0.945, 1.672, 15.164], [4.794, 0.228, 15.152], [0.948, 4.565, 15.158], [4.794, 3.114, 15.159], [0.949, 7.452, 15.149], [4.791, 6.008, 15.162], [0.944, 10.327, 15.155], [4.79, 8.894, 15.154], [2.591, 3.116, 15.476], [6.437, 1.671, 15.474], [2.59, 6.008, 15.471], [6.437, 4.561, 15.475], [2.591, 8.892, 15.468], [6.438, 7.452, 15.47], [2.592, 0.228, 15.473], [6.437, 10.329, 15.469], [3.096, 1.671, 17.052], [6.939, 0.228, 17.055], [3.095, 4.564, 17.045], [6.941, 3.116, 17.048], [3.094, 7.453, 17.05], [6.943, 6.01, 17.046], [3.096, 10.33, 17.059], [6.94, 8.894, 17.054], [4.74, 3.114, 17.362], [0.893, 1.67, 17.367], [4.74, 6.01, 17.362], [0.891, 4.563, 17.359], [4.739, 8.894, 17.371], [0.894, 7.453, 17.363], [4.739, 0.227, 17.37], [0.895, 10.33, 17.37], [5.244, 1.666, 18.947], [1.404, 0.23, 18.955], [5.25, 4.564, 18.925], [1.398, 3.12, 18.935], [5.244, 7.459, 18.95], [1.397, 6.008, 18.934], [5.241, 10.33, 18.974], [1.405, 8.894, 18.954], [6.89, 3.116, 19.245], [3.046, 1.668, 19.255], [6.89, 6.01, 19.245], [3.043, 4.564, 19.236], [6.888, 8.895, 19.266], [3.047, 7.457, 19.257], [6.888, 0.226, 19.265], [3.052, 10.33, 19.28]]}, "structure_relaxed_in_r2scan": {"lattice_angstrom": [[7.693, 0.0, 0.0], [0.0, 11.539, 0.0], [0.081, 0.769, 35.547]], "species": ["C", "C", "C", "C", "C", "C", "C", "C", "W", "W", "W", "W", "W", "W", "W", "W", "C", "C", "C", "C", "C", "C", "C", "C", "W", "W", "W", "W", "W", "W", "W", "W", "Si", "Si", "Si", "Si", "Si", "W", "Si", "Si", "Si", "Si", "Si", "Si", "Si", "Si", "Si", "Si", "Si", "Si", "Si", "Si", "Si", "Si", "Si", "Si", "Si", "Si", "Si", "Si", "Si", "Si", "Si", "Si", "Si", "Si", "Si", "Si", "Si", "Si", "Si", "Si", "Si", "Si", "Si", "Si", "Si", "Si", "Si", "Si", "Si", "Si", "Si", "Si", "Si", "Si", "Si", "Si", "Si", "Si", "Si", "Si", "Si", "Si", "Si", "Si", "Si", "Si", "Si", "Si", "Si", "Si", "Si", "Si", "Si", "Si", "Si", "Si", "Si", "Si", "Si", "Si", "Si", "Si", "Si", "Si", "Si", "Si", "Si", "Si", "Si", "Si", "Si", "Si", "Si", "Si", "Si", "Si", "Si", "Si", "Si", "Si", "Si", "Si", "Si", "Si", "C", "C", "C", "C", "C", "C", "C", "C", "W", "W", "W", "W", "W", "W", "W", "W", "C", "C", "C", "C", "C", "C", "C", "C", "W", "W", "W", "W", "W", "W", "W", "W", "C", "C", "C", "C", "C", "C", "C", "C", "W", "W", "W", "W", "W", "W", "W", "W", "C", "C", "C", "C", "C", "C", "C", "C", "W", "W", "W", "W", "W", "W", "W", "W", "C", "C", "C", "C", "C", "C", "C", "C", "W", "W", "W", "W", "W", "W", "W", "W"], "cartesian_positions_angstrom": [[3.444, 2.348, -14.765], [3.443, 5.248, -14.778], [7.286, 6.679, -14.761], [7.282, 0.908, -14.761], [7.27, 9.563, -14.713], [7.3, 3.793, -14.719], [3.457, 10.998, -14.683], [3.461, 8.126, -14.683], [5.099, 3.793, -14.449], [1.231, 2.34, -14.427], [1.231, 5.25, -14.436], [1.25, 8.136, -14.411], [1.244, 11.003, -14.41], [5.077, 0.925, -14.403], [5.082, 6.666, -14.393], [5.088, 9.555, -14.354], [1.749, 3.795, -12.929], [5.601, 11.024, -12.83], [1.771, 6.702, -12.881], [1.743, 0.895, -12.856], [5.587, 5.183, -12.851], [5.594, 2.414, -12.856], [1.792, 9.56, -12.813], [5.626, 8.077, -12.702], [7.235, 6.676, -12.614], [3.383, 5.202, -12.631], [3.404, 2.416, -12.593], [7.229, 0.94, -12.6], [7.285, 9.513, -12.465], [7.255, 3.81, -12.507], [3.454, 8.074, -12.472], [3.405, 11.045, -12.473], [5.044, 3.882, -11.296], [1.232, 7.87, -11.298], [1.192, 11.247, -11.304], [1.834, 3.798, -11.038], [5.655, 11.219, -10.946], [5.743, 7.856, -10.443], [0.089, 1.971, -10.341], [3.821, 6.158, -10.345], [0.038, 5.722, -10.357], [3.76, 9.503, -10.326], [3.904, 1.609, -10.283], [-0.008, 9.472, -9.916], [5.801, 5.71, -9.015], [5.851, 1.986, -8.93], [1.97, 5.824, -8.915], [2.0, 1.817, -8.883], [5.666, 9.741, -8.76], [2.0, 9.567, -8.709], [1.973, 3.83, -7.581], [5.771, 3.88, -7.51], [5.728, 7.678, -7.532], [5.762, 0.119, -7.453], [1.921, 11.523, -7.426], [1.901, 7.637, -7.413], [3.844, 0.017, -6.096], [3.843, 3.854, -6.142], [3.842, 7.67, -6.119], [-0.008, -0.01, -6.101], [0.036, 3.852, -6.169], [-0.051, 7.696, -6.134], [3.846, 1.923, -4.76], [3.846, 5.77, -4.76], [3.846, 9.616, -4.76], [0.0, 1.923, -4.76], [0.0, 5.77, -4.76], [0.0, 9.616, -4.76], [5.77, 9.616, -3.4], [5.77, 1.923, -3.4], [5.77, 5.77, -3.4], [1.923, 9.616, -3.4], [1.923, 1.923, -3.4], [1.923, 5.77, -3.4], [5.77, 11.539, -2.04], [5.77, 3.846, -2.04], [5.77, 7.693, -2.04], [1.923, 11.539, -2.04], [1.923, 3.846, -2.04], [1.923, 7.693, -2.04], [0.0, 7.693, -0.68], [0.0, 0.0, -0.68], [0.0, 3.846, -0.68], [3.846, 7.693, -0.68], [3.846, 0.0, -0.68], [3.846, 3.846, -0.68], [0.0, 9.616, 0.68], [0.0, 1.923, 0.68], [0.0, 5.77, 0.68], [3.846, 9.616, 0.68], [3.846, 1.923, 0.68], [3.846, 5.77, 0.68], [1.923, 5.77, 2.04], [1.923, 9.616, 2.04], [1.923, 1.923, 2.04], [5.77, 5.77, 2.04], [5.77, 9.616, 2.04], [5.77, 1.923, 2.04], [1.923, 7.693, 3.4], [1.923, 11.539, 3.4], [1.923, 3.846, 3.4], [5.77, 7.693, 3.4], [5.77, 11.539, 3.4], [5.77, 3.846, 3.4], [3.846, 3.846, 4.76], [3.846, 7.693, 4.76], [3.846, 0.0, 4.76], [0.0, 3.846, 4.76], [0.0, 7.693, 4.76], [0.0, 0.0, 4.76], [3.884, 5.772, 6.122], [3.872, 9.612, 6.104], [3.782, 1.92, 6.15], [7.627, 5.772, 6.15], [7.719, 9.62, 6.103], [7.731, 1.92, 6.122], [1.934, 5.738, 7.405], [5.78, 1.954, 7.406], [1.954, 9.494, 7.451], [5.801, 9.738, 7.45], [1.87, 1.858, 7.626], [5.715, 5.835, 7.627], [1.799, 11.304, 8.889], [1.917, 7.569, 8.864], [5.765, 0.123, 8.864], [5.646, 7.93, 8.889], [5.657, 3.752, 8.886], [1.812, 3.94, 8.886], [7.734, 1.692, 10.19], [3.887, 5.994, 10.189], [3.812, 8.838, 10.225], [7.659, 10.39, 10.225], [7.64, 7.411, 10.219], [3.795, 0.277, 10.219], [7.613, 4.563, 10.243], [3.766, 3.124, 10.243], [0.519, 8.891, 11.398], [4.365, 10.336, 11.398], [0.531, 6.004, 11.444], [4.377, 1.683, 11.445], [0.515, 0.257, 11.494], [4.36, 4.56, 11.482], [4.362, 7.431, 11.493], [0.514, 3.127, 11.482], [6.006, 0.243, 11.706], [2.16, 7.445, 11.704], [5.997, 3.13, 11.718], [2.15, 4.556, 11.718], [2.144, 10.35, 11.711], [5.991, 8.877, 11.71], [2.135, 1.689, 11.767], [5.981, 5.998, 11.766], [2.637, 8.899, 13.274], [6.483, 10.329, 13.274], [6.484, 1.679, 13.288], [2.637, 6.008, 13.287], [6.501, 7.454, 13.293], [2.654, 0.233, 13.294], [2.646, 3.124, 13.305], [6.493, 4.562, 13.304], [4.296, 10.33, 13.591], [0.45, 8.898, 13.59], [0.454, 6.008, 13.607], [4.3, 1.679, 13.609], [0.444, 0.235, 13.62], [4.29, 7.453, 13.618], [4.288, 4.565, 13.62], [0.442, 3.121, 13.621], [0.946, 1.675, 15.18], [4.791, 0.23, 15.17], [0.946, 4.565, 15.175], [4.794, 3.12, 15.176], [0.945, 7.458, 15.166], [4.793, 6.012, 15.176], [0.945, 10.331, 15.172], [4.791, 8.896, 15.171], [2.587, 3.12, 15.488], [6.435, 1.676, 15.488], [2.588, 6.01, 15.484], [6.432, 4.565, 15.487], [2.588, 8.896, 15.482], [6.437, 7.455, 15.482], [2.59, 0.233, 15.486], [6.434, 10.333, 15.483], [3.088, 1.676, 17.058], [6.932, 0.232, 17.06], [3.088, 4.566, 17.051], [6.935, 3.116, 17.053], [3.086, 7.454, 17.052], [6.935, 6.012, 17.052], [3.088, 10.331, 17.064], [6.935, 8.898, 17.061], [4.729, 3.117, 17.365], [0.881, 1.674, 17.371], [4.727, 6.011, 17.364], [0.879, 4.566, 17.363], [4.728, 8.896, 17.373], [0.882, 7.455, 17.368], [4.729, 0.233, 17.374], [0.884, 10.333, 17.373], [5.228, 1.675, 18.947], [1.388, 0.233, 18.959], [5.232, 4.564, 18.931], [1.387, 3.12, 18.935], [5.229, 7.455, 18.944], [1.387, 6.011, 18.931], [5.23, 10.334, 18.966], [1.386, 8.896, 18.956], [6.872, 3.119, 19.238], [3.028, 1.673, 19.25], [6.869, 6.01, 19.236], [3.019, 4.564, 19.228], [6.865, 8.899, 19.259], [3.032, 7.456, 19.244], [6.868, 0.231, 19.256], [3.031, 10.334, 19.271]]}}, {"contact_face": "(10-10)", "contact_strains_percent": [1.1, -1.6], "area_angstrom2": 74.0, "formula": "C44Si78W46", "electron_barrier_eV": 0.54, "hole_barrier_eV": 0.58, "interface_energy_J_per_m2": 2.53, "rough_electron_barriers_at_the_semiconductors_upper_and_lower_faces_from_the_field_in_its_middle_eV": [0.4, 0.67], "depth_of_the_deepest_atom_whose_bonding_differs_from_the_bulks_angstrom": 5.4, "k_mesh": [4, 4, 1], "largest_force_eV_per_angstrom": 0.098, "relaxation_settled": true, "thickest_mixed_layer_angstrom": 0.6, "contact_atoms": 90, "contact_atoms_over_3.6_angstrom_from_the_semiconductors": 55, "structure_from_the_learned_potential": {"lattice_angstrom": [[3.846, 7.693, 0.0], [-7.693, 3.846, 0.0], [1.32, 3.19, 33.903]], "species": ["C", "C", "C", "C", "C", "C", "C", "C", "C", "W", "W", "W", "W", "W", "W", "W", "W", "W", "C", "C", "C", "C", "C", "C", "C", "C", "Si", "Si", "Si", "Si", "Si", "Si", "Si", "Si", "Si", "Si", "Si", "Si", "Si", "Si", "Si", "Si", "Si", "Si", "Si", "Si", "Si", "Si", "Si", "Si", "Si", "Si", "Si", "Si", "Si", "Si", "Si", "Si", "Si", "Si", "Si", "Si", "Si", "Si", "Si", "Si", "Si", "Si", "Si", "Si", "Si", "Si", "Si", "Si", "Si", "Si", "Si", "Si", "Si", "Si", "Si", "Si", "Si", "Si", "Si", "Si", "Si", "Si", "Si", "Si", "Si", "Si", "Si", "Si", "Si", "Si", "Si", "Si", "W", "Si", "Si", "Si", "Si", "Si", "Si", "W", "W", "W", "W", "W", "W", "W", "W", "W", "C", "C", "C", "C", "C", "C", "C", "C", "C", "W", "W", "W", "W", "W", "W", "W", "W", "W", "C", "C", "C", "C", "C", "C", "C", "C", "C", "W", "W", "W", "W", "W", "W", "W", "W", "W", "C", "C", "C", "C", "C", "C", "C", "C", "C", "W", "W", "W", "W", "W", "W", "W", "W", "W"], "cartesian_positions_angstrom": [[-4.427, 3.881, -14.303], [-6.984, 5.167, -14.277], [-0.582, 5.166, -14.278], [-1.863, 2.61, -14.272], [-3.139, 6.45, -14.273], [-1.869, 9.009, -14.27], [0.706, 7.733, -14.262], [-5.699, 7.735, -14.242], [-4.437, 10.295, -14.236], [-2.49, 1.335, -12.631], [-5.08, 2.619, -12.616], [0.03, 6.455, -12.601], [-3.771, 5.147, -12.588], [-7.6, 3.905, -12.583], [-5.079, 8.99, -12.559], [-6.332, 6.454, -12.559], [-1.232, 3.884, -12.55], [-2.487, 7.74, -12.543], [-5.705, 4.533, -11.956], [-1.848, 5.815, -11.936], [-3.2, 9.662, -11.808], [-0.551, 1.944, -11.805], [-0.504, 8.44, -11.759], [0.652, 4.552, -11.751], [-3.191, 3.164, -11.761], [-4.374, 7.072, -11.729], [-3.828, 1.956, -10.34], [0.092, 5.573, -10.258], [-3.951, 5.994, -10.24], [-3.761, 10.242, -10.105], [-0.095, 1.329, -10.105], [-1.922, 5.773, -8.949], [1.968, 5.797, -8.876], [-5.824, 5.735, -8.856], [-1.844, 9.748, -8.806], [-1.997, 1.802, -8.805], [-1.94, 3.838, -7.554], [-1.899, 7.71, -7.555], [-5.766, 7.694, -7.535], [1.883, 7.638, -7.416], [-5.726, 3.898, -7.402], [-0.038, 7.686, -6.1], [-3.8, 3.854, -6.097], [-3.835, 7.686, -6.161], [-7.695, 3.846, -6.103], [-0.005, 3.856, -6.16], [0.0, 9.616, -4.76], [-3.846, 5.77, -4.76], [-3.846, 9.616, -4.76], [0.0, 1.923, -4.76], [0.0, 5.77, -4.76], [1.923, 5.77, -3.4], [-1.923, 1.923, -3.4], [-1.923, 5.77, -3.4], [-1.923, 9.616, -3.4], [-5.77, 5.77, -3.4], [1.923, 7.693, -2.04], [-1.923, 3.846, -2.04], [-1.923, 7.693, -2.04], [-5.77, 3.846, -2.04], [-5.77, 7.693, -2.04], [-3.846, 7.693, -0.68], [-7.693, 3.846, -0.68], [0.0, 3.846, -0.68], [0.0, 7.693, -0.68], [-3.846, 3.846, -0.68], [-3.846, 9.616, 0.68], [0.0, 1.923, 0.68], [0.0, 5.77, 0.68], [0.0, 9.616, 0.68], [-3.846, 5.77, 0.68], [-1.923, 5.77, 2.04], [-1.923, 9.616, 2.04], [-5.77, 5.77, 2.04], [1.923, 5.77, 2.04], [-1.923, 1.923, 2.04], [-1.923, 7.693, 3.4], [-5.77, 3.846, 3.4], [-5.77, 7.693, 3.4], [1.923, 7.693, 3.4], [-1.923, 3.846, 3.4], [0.0, 3.846, 4.76], [0.0, 7.693, 4.76], [-3.846, 3.846, 4.76], [-3.846, 7.693, 4.76], [-3.846, 11.539, 4.76], [0.002, 5.793, 6.085], [-0.022, 9.635, 6.214], [-3.797, 5.79, 6.088], [-3.974, 9.576, 6.125], [0.156, 1.894, 6.101], [-1.892, 5.689, 7.44], [-2.116, 9.478, 7.487], [-1.565, 1.937, 7.689], [1.813, 5.923, 7.545], [-5.574, 5.92, 7.621], [-1.64, 7.529, 8.87], [-2.135, 3.895, 8.999], [0.055, 9.534, 8.852], [-4.542, 4.312, 9.049], [0.256, 2.46, 9.215], [2.012, 7.713, 9.24], [-4.436, 7.514, 9.432], [-2.906, 10.384, 9.496], [0.829, 5.074, 9.509], [0.106, 7.107, 11.076], [0.054, 0.673, 11.139], [-2.484, 8.378, 11.152], [2.678, 5.787, 11.185], [-3.765, 5.771, 11.187], [-1.137, 4.506, 11.223], [-2.469, 1.978, 11.213], [1.399, 3.258, 11.279], [-5.048, 3.222, 11.248], [-1.819, 6.421, 11.98], [-5.673, 5.149, 12.041], [-3.094, 3.852, 12.045], [2.009, 7.738, 12.048], [-0.546, 8.999, 12.034], [-0.549, 2.6, 12.086], [-3.114, 10.289, 12.085], [-4.36, 7.723, 12.09], [0.754, 5.177, 12.095], [-1.18, 7.716, 13.686], [1.384, 6.45, 13.706], [-2.456, 5.158, 13.703], [-5.019, 6.43, 13.726], [-6.316, 3.879, 13.726], [-1.18, 1.31, 13.726], [-3.745, 9.005, 13.732], [-3.743, 2.589, 13.724], [0.105, 3.874, 13.739], [2.028, 4.514, 14.58], [-3.096, 7.075, 14.566], [-0.541, 5.802, 14.564], [0.744, 1.947, 14.583], [-4.383, 4.509, 14.575], [-1.822, 3.232, 14.581], [3.303, 7.08, 14.576], [-1.821, 9.638, 14.571], [0.738, 8.36, 14.566], [-1.179, 4.515, 16.255], [1.384, 3.233, 16.26], [-3.744, 5.796, 16.253], [-2.462, 1.949, 16.258], [0.1, 0.668, 16.263], [-5.027, 3.232, 16.259], [0.102, 7.08, 16.253], [2.666, 5.799, 16.261], [-2.46, 8.36, 16.253], [0.741, 5.155, 17.108], [-4.388, 7.718, 17.106], [-1.82, 6.431, 17.101], [-0.54, 2.588, 17.111], [-5.674, 5.152, 17.111], [-3.102, 3.871, 17.106], [2.025, 7.718, 17.113], [-3.105, 10.284, 17.112], [-0.538, 9.0, 17.107], [-2.462, 5.151, 18.781], [0.105, 3.872, 18.796], [-5.037, 6.434, 18.788], [-3.748, 2.595, 18.79], [-1.182, 1.307, 18.807], [-6.314, 3.874, 18.807], [-1.177, 7.715, 18.785], [1.384, 6.439, 18.799], [-3.744, 9.005, 18.792]]}, "structure_relaxed_in_r2scan": {"lattice_angstrom": [[3.846, 7.693, 0.0], [-7.693, 3.846, 0.0], [1.332, 3.219, 33.883]], "species": ["C", "C", "C", "C", "C", "C", "C", "C", "C", "W", "W", "W", "W", "W", "W", "W", "W", "W", "C", "C", "C", "C", "C", "C", "C", "C", "Si", "Si", "Si", "Si", "Si", "Si", "Si", "Si", "Si", "Si", "Si", "Si", "Si", "Si", "Si", "Si", "Si", "Si", "Si", "Si", "Si", "Si", "Si", "Si", "Si", "Si", "Si", "Si", "Si", "Si", "Si", "Si", "Si", "Si", "Si", "Si", "Si", "Si", "Si", "Si", "Si", "Si", "Si", "Si", "Si", "Si", "Si", "Si", "Si", "Si", "Si", "Si", "Si", "Si", "Si", "Si", "Si", "Si", "Si", "Si", "Si", "Si", "Si", "Si", "Si", "Si", "Si", "Si", "Si", "Si", "Si", "Si", "W", "Si", "Si", "Si", "Si", "Si", "Si", "W", "W", "W", "W", "W", "W", "W", "W", "W", "C", "C", "C", "C", "C", "C", "C", "C", "C", "W", "W", "W", "W", "W", "W", "W", "W", "W", "C", "C", "C", "C", "C", "C", "C", "C", "C", "W", "W", "W", "W", "W", "W", "W", "W", "W", "C", "C", "C", "C", "C", "C", "C", "C", "C", "W", "W", "W", "W", "W", "W", "W", "W", "W"], "cartesian_positions_angstrom": [[-4.424, 3.842, -14.274], [-6.982, 5.139, -14.269], [-0.581, 5.128, -14.259], [-1.862, 2.581, -14.243], [-3.137, 6.422, -14.251], [-1.865, 8.973, -14.243], [0.712, 7.699, -14.25], [-5.696, 7.694, -14.218], [-4.432, 10.261, -14.218], [-2.482, 1.298, -12.628], [-5.079, 2.581, -12.608], [0.04, 6.426, -12.584], [-3.772, 5.107, -12.578], [-7.584, 3.872, -12.603], [-5.081, 8.957, -12.572], [-6.338, 6.411, -12.55], [-1.227, 3.854, -12.539], [-2.479, 7.695, -12.551], [-5.71, 4.495, -11.959], [-1.84, 5.786, -11.938], [-3.238, 9.635, -11.795], [-0.561, 1.883, -11.792], [-0.48, 8.403, -11.761], [0.67, 4.528, -11.757], [-3.187, 3.139, -11.765], [-4.381, 7.021, -11.745], [-3.813, 1.94, -10.34], [0.098, 5.544, -10.233], [-3.941, 6.012, -10.201], [-3.747, 10.247, -10.073], [-0.12, 1.291, -10.062], [-1.912, 5.762, -8.955], [1.98, 5.782, -8.86], [-5.836, 5.742, -8.859], [-1.833, 9.73, -8.809], [-2.007, 1.823, -8.775], [-1.952, 3.857, -7.528], [-1.893, 7.688, -7.552], [-5.767, 7.686, -7.518], [1.876, 7.638, -7.407], [-5.723, 3.893, -7.408], [-0.04, 7.687, -6.094], [-3.811, 3.854, -6.09], [-3.833, 7.682, -6.159], [-7.693, 3.846, -6.111], [-0.005, 3.857, -6.154], [0.0, 9.616, -4.76], [-3.846, 5.77, -4.76], [-3.846, 9.616, -4.76], [0.0, 1.923, -4.76], [0.0, 5.77, -4.76], [1.923, 5.77, -3.4], [-1.923, 1.923, -3.4], [-1.923, 5.77, -3.4], [-1.923, 9.616, -3.4], [-5.77, 5.77, -3.4], [1.923, 7.693, -2.04], [-1.923, 3.846, -2.04], [-1.923, 7.693, -2.04], [-5.77, 3.846, -2.04], [-5.77, 7.693, -2.04], [-3.846, 7.693, -0.68], [-7.693, 3.846, -0.68], [0.0, 3.846, -0.68], [0.0, 7.693, -0.68], [-3.846, 3.846, -0.68], [-3.846, 9.616, 0.68], [0.0, 1.923, 0.68], [0.0, 5.77, 0.68], [0.0, 9.616, 0.68], [-3.846, 5.77, 0.68], [-1.923, 5.77, 2.04], [-1.923, 9.616, 2.04], [-5.77, 5.77, 2.04], [1.923, 5.77, 2.04], [-1.923, 1.923, 2.04], [-1.923, 7.693, 3.4], [-5.77, 3.846, 3.4], [-5.77, 7.693, 3.4], [1.923, 7.693, 3.4], [-1.923, 3.846, 3.4], [0.0, 3.846, 4.76], [0.0, 7.693, 4.76], [-3.846, 3.846, 4.76], [-3.846, 7.693, 4.76], [-3.846, 11.539, 4.76], [0.015, 5.795, 6.098], [0.008, 9.636, 6.181], [-3.822, 5.779, 6.078], [-3.982, 9.576, 6.125], [0.077, 1.911, 6.097], [-1.902, 5.671, 7.435], [-2.067, 9.411, 7.414], [-1.683, 1.976, 7.625], [1.84, 5.996, 7.583], [-5.638, 5.908, 7.575], [-1.596, 7.528, 8.826], [-2.191, 3.92, 9.04], [0.005, 9.601, 8.918], [-4.582, 4.398, 9.079], [0.136, 2.621, 9.244], [2.055, 7.838, 9.188], [-4.496, 7.28, 9.32], [-2.814, 10.386, 9.443], [0.815, 5.047, 9.504], [0.118, 7.064, 11.144], [0.079, 0.675, 11.176], [-2.45, 8.364, 11.151], [2.684, 5.803, 11.226], [-3.738, 5.759, 11.211], [-1.133, 4.482, 11.238], [-2.459, 1.955, 11.241], [1.418, 3.23, 11.313], [-5.033, 3.228, 11.281], [-1.8, 6.422, 11.977], [-5.662, 5.145, 12.062], [-3.081, 3.857, 12.041], [2.017, 7.701, 12.053], [-0.53, 8.986, 12.032], [-0.533, 2.574, 12.079], [-3.103, 10.275, 12.064], [-4.333, 7.724, 12.056], [0.782, 5.172, 12.089], [-1.165, 7.711, 13.712], [1.396, 6.431, 13.743], [-2.444, 5.147, 13.733], [-5.005, 6.425, 13.75], [-6.3, 3.866, 13.749], [-1.17, 1.297, 13.752], [-3.728, 8.993, 13.743], [-3.732, 2.579, 13.744], [0.116, 3.864, 13.764], [2.043, 4.508, 14.593], [-3.082, 7.071, 14.574], [-0.526, 5.796, 14.578], [0.753, 1.937, 14.594], [-4.367, 4.505, 14.582], [-1.808, 3.22, 14.589], [3.321, 7.07, 14.593], [-1.811, 9.628, 14.58], [0.752, 8.346, 14.582], [-1.169, 4.507, 16.264], [1.398, 3.223, 16.268], [-3.73, 5.787, 16.261], [-2.452, 1.942, 16.268], [0.114, 0.659, 16.273], [-5.015, 3.223, 16.265], [0.113, 7.071, 16.264], [2.681, 5.788, 16.272], [-2.446, 8.351, 16.261], [0.756, 5.151, 17.109], [-4.368, 7.711, 17.101], [-1.808, 6.428, 17.101], [-0.528, 2.582, 17.109], [-5.656, 5.142, 17.111], [-3.094, 3.866, 17.106], [2.036, 7.711, 17.116], [-3.088, 10.276, 17.11], [-0.528, 8.994, 17.101], [-2.452, 5.141, 18.782], [0.115, 3.867, 18.781], [-5.014, 6.425, 18.775], [-3.739, 2.59, 18.784], [-1.169, 1.301, 18.796], [-6.294, 3.869, 18.804], [-1.161, 7.71, 18.785], [1.398, 6.431, 18.795], [-3.73, 8.995, 18.788]]}}], "run_times": ["structure search with the learned potential PET-MAD, 9 runs (108 to 217 atoms): 468 to 1,402 s each on 16 vCPUs (AMD EPYC).", "r²SCAN relaxation in our DFT code, 2 runs (168 to 216 atoms): 502 to 579 s each on 16 vCPUs (AMD EPYC).", "r²SCAN single point in our DFT code (216 atoms): 565 s on 16 vCPUs (AMD EPYC).", "r²SCAN single point in our DFT code (168 atoms): 135 s on 16 vCPUs (AMD EPYC)."]}